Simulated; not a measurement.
{"formula": "La2C", "space_group": "R-3m", "property": "Bader charges", "method": {"name": "r²SCAN+rVV10, with Bader's analysis of the density", "program": "our DFT code", "known_error": "In our tests on over 100 crystals, our DFT code's and VASP's mean charges of an element differed by 0.01 e in the median, and by about 0.3 e at most, in perchlorates, where our DFT code's match a calculation with all the electrons."}, "notes": ["A Bader charge is not an oxidation state: in a salt it's usually smaller, and in an alloy it also counts how the atoms share the space.", "Our own script averages the atoms' charges, and gives any maximum of the density on a bond between two like atoms of a non-metal or metalloid to those atoms.", "Electrons between the atoms, as in an electride, count as an atom's unless the density has a maximum there."], "values": {"mean_charges_e": {"La": 0.98, "C": -1.96}, "mean_basin_volumes_Å3": {"La": 32.6, "C": 17.7}}, "structure": {"cell": {"a": 3.721, "c": 20.754}, "sites": [["La", "6c", 0, 0, 0.2635], ["C", "3a", 0, 0, 0]], "relaxed_in": "r²SCAN+rVV10", "starting_structure": "a calculated one, made by putting other elements into a structure from the Materials Project or the Crystallography Open Database and relaxing it with the learned potential PET-OMat"}, "ground_state": {"method": "r²SCAN+rVV10", "program": "our DFT code", "energy_above_hull_meV_per_atom": 0, "magnetic_order": "none"}, "run_times": {"this_property": ["Our DFT code, r²SCAN+rVV10 single point with Bader charges (3 atoms, 2,916 k-points): 16 s on 4 vCPUs (AMD EPYC)."]}}